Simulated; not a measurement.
{"formula": "LaVOSe2", "space_group": "C2/m", "property": "Bader charges", "method": {"name": "r²SCAN, with Bader's analysis of the density", "program": "our DFT code", "known_error": "In our tests on over 100 crystals, our DFT code's and VASP's mean charges of an element differed by 0.01 e in the median, and by about 0.3 e at most, in perchlorates, where our DFT code's match a calculation with all the electrons."}, "notes": ["Sites are numbered by element in the order of the structure's list, and are given only where an element's atoms differ by 0.05 e or more.", "A Bader charge is not an oxidation state: in a salt it's usually smaller, and in an alloy it also counts how the atoms share the space.", "Our own script averages the atoms' charges, and gives any maximum of the density on a bond between two like atoms of a non-metal or metalloid to those atoms.", "Electrons between the atoms, as in an electride, count as an atom's unless the density has a maximum there.", "The remaining notes are on the crystal's structure and ground state.", "One compound that might be among its lowest competing phases, La₁₃V₇O₁₅Se₁₆ (space group Cmc2_1, with 102 atoms in its primitive cell), went uncalculated, so the energy above the hull may be too low.", "r²SCAN can give a metal moments that are too large, or that the real one lacks, and can choose the wrong order."], "caution": "The crystal's structure or ground state is in some doubt; see the notes after the results.", "values": {"mean_charges_e": {"La": 2.0, "V": 1.51, "O": -1.33, "Se": -1.09}, "charges_of_unlike_sites_e": {"V1": 1.4, "V2": 1.62, "Se1": -1.12, "Se2": -1.06}, "mean_basin_volumes_Å3": {"La": 19.4, "V": 10.3, "O": 12.8, "Se": 27.3}}, "structure": {"cell": {"a": 11.75, "b": 3.888, "c": 8.493, "beta": 90.05}, "sites": [["La", "4i", 0.2307, 0, 0.6966], ["V", "2a", 0, 0, 0], ["V", "2d", 0, 0.5, 0.5], ["O", "4i", 0.3366, 0, 0.443], ["Se", "4i", 0.0451, 0, 0.3006], ["Se", "4i", 0.3594, 0, 0.0354]], "relaxed_in": "r²SCAN", "starting_structure": "a measured one from the Crystallography Open Database"}, "ground_state": {"method": "r²SCAN", "program": "our DFT code", "energy_above_hull_meV_per_atom": 4, "magnetic_order": "antiferromagnetic"}, "notes_on_the_results": {"notes": ["The remaining notes are on the crystal's structure and ground state.", "The ground state's bands, in r²SCAN, touch or overlap only slightly, and that functional can close a real gap."]}, "run_times": {"this_property": ["Our DFT code, r²SCAN single point with Bader charges (20 atoms, 216 k-points, spin-polarised): 3.4 min on 16 vCPUs (Intel Xeon)."]}}